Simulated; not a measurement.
{"formula": "Ba2ZnSc(BO3)3", "space_group": "P-1", "property": "Bader charges", "method": {"name": "r²SCAN, with Bader's analysis of the density", "program": "our DFT code", "known_error": "In our tests on over 100 crystals, our DFT code's and VASP's mean charges of an element differed by 0.01 e in the median, and by about 0.3 e at most, in perchlorates, where our DFT code's match a calculation with all the electrons."}, "notes": ["Sites are numbered by element in the order of the structure's list, and are given only where an element's atoms differ by 0.05 e or more.", "A Bader charge is not an oxidation state: in a salt it's usually smaller, and in an alloy it also counts how the atoms share the space.", "Our own script averages the atoms' charges, and gives any maximum of the density on a bond between two like atoms of a non-metal or metalloid to those atoms.", "The remaining notes are on the crystal's structure and ground state.", "The gap in r²SCAN is typically 20 to 30% too narrow, by our tests."], "structure": {"cell": {"a": 6.434, "b": 8.354, "c": 9.123, "alpha": 112.25, "beta": 103.51, "gamma": 102.35}, "sites": [["Ba", "2i", 0.0511, 0.3689, 0.2645], ["Ba", "2i", 0.2411, 0.9076, 0.2971], ["Zn", "2i", 0.4047, 0.2171, 0.0263], ["Sc", "2i", 0.3172, 0.3277, 0.6549], ["B", "2i", 0.1672, 0.9683, 0.6762], ["B", "2i", 0.2763, 0.521, 0.9852], ["B", "2i", 0.4477, 0.6885, 0.62], ["O", "2i", 0.0137, 0.1767, 0.4548], ["O", "2i", 0.1426, 0.3802, 0.8277], ["O", "2i", 0.1705, 0.0058, 0.8376], ["O", "2i", 0.2776, 0.548, 0.6088], ["O", "2i", 0.3091, 0.6998, 0.0104], ["O", "2i", 0.3273, 0.0759, 0.6454], ["O", "2i", 0.3716, 0.4823, 0.1155], ["O", "2i", 0.3857, 0.1902, 0.2266], ["O", "2i", 0.4559, 0.7055, 0.4767]], "relaxed_in": "r²SCAN", "starting_structure": "a calculated one from the Open Quantum Materials Database"}, "values": {"mean_charges_e": {"Ba": 1.65, "Zn": 1.33, "Sc": 2.15, "B": 2.4, "O": -1.55}, "charges_of_unlike_sites_e": {"O1": -1.55, "O2": -1.57, "O3": -1.52, "O4": -1.57, "O5": -1.55, "O6": -1.56, "O7": -1.55, "O8": -1.53, "O9": -1.57}, "mean_basin_volumes_Å3": {"Ba": 23.8, "Zn": 11.4, "Sc": 8.4, "B": 1.6, "O": 15.1}}, "ground_state": {"method": "r²SCAN", "program": "our DFT code", "energy_above_hull_meV_per_atom": 0, "magnetic_order": "none"}, "run_times": {"this_property": ["Our DFT code, r²SCAN single point with Bader charges (32 atoms, 96 k-points): 33 s on 16 vCPUs (AMD EPYC)."]}}